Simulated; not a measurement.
{"formula": "InGaSiF6", "space_group": "P3m1", "property": "elastic stiffness", "method": {"name": "r²SCAN, from the stresses under strains of about 1% with the atoms relaxed, at 0 K", "program": "dft", "known_error": "In our tests of r²SCAN on semiconductors and insulators without moments, the bulk modulus was typically 6% from the measured one (167 crystals), and the shear modulus 4%, mostly too high (57)."}, "notes": ["The constants are the independent ones, in Voigt's notation, with x along a and y in the plane of a and b.", "The first three moduli are a polycrystal's, as Hill's means of Reuss's and Voigt's bounds, and they give the sound speeds and the Debye temperature. The hydrostatic bulk modulus is a single crystal's, in the limit of zero pressure. The minimum conductivity is Cahill's estimate of what vibrations alone would carry in the same solid fully disordered, at high temperature, and isn't the crystal's.", "An elastically stable crystal can still have unstable vibrations.", "The remaining notes are on the crystal's structure and ground state.", "The gap of a halide in r²SCAN is typically 25 to 35% too narrow, by our tests."], "values": {"bulk_modulus_GPa": 18.0, "shear_modulus_GPa": 5.5, "young_modulus_GPa": 15.0, "poisson_ratio": 0.36, "elastically_stable": true, "elastic_constants_GPa": {"C11": 31.6, "C12": 25.5, "C13": 10.7, "C33": 19.4, "C44": 8.2, "C14": 0.9}, "density_g_per_cm3": 3.92, "hydrostatic_bulk_modulus_GPa": 16.5, "bulk_modulus_bounds_GPa": [16.5, 19.6], "shear_modulus_bounds_GPa": [4.7, 6.3], "universal_anisotropy_index": 1.8, "bulk_over_shear_modulus": 3.28, "young_moduli_along_x_y_z_GPa": [10.4, 10.4, 15.4], "linear_compressibilities_along_x_y_z_per_TPa": [9.9, 9.9, 40.6], "longitudinal_sound_speed_km_per_s": 2.55, "transverse_sound_speed_km_per_s": 1.19, "mean_sound_speed_km_per_s": 1.33, "debye_temperature_K": 160, "minimum_lattice_thermal_conductivity_W_per_m_K": 0.44}, "structure": {"cell": {"a": 5.654, "c": 5.002}, "sites": [["In", "1a", 0, 0, 0], ["Ga", "1b", "1/3", "2/3", 0.4534], ["Si", "1c", "2/3", "1/3", 0.5932], ["F", "3d", 0.5236, 0.4764, 0.7876], ["F", "3d", 0.8091, 0.1909, 0.401]], "relaxed_in": "r²SCAN", "starting_structure": "a calculated one from the Alexandria database"}, "ground_state": {"method": "r²SCAN", "program": "dft", "energy_above_hull_meV_per_atom": 71, "magnetic_order": "none"}, "run_times": {"this_property": ["r²SCAN relaxation in a fixed cell for the elastic constants, 4 runs (9 atoms, 150 k-points): from 13 s (5 steps) to 18 s (6 steps) on 16 vCPUs, summing to 61 s.", "r²SCAN relaxation in a fixed cell for the elastic constants (9 atoms, 150 k-points, 1 step): 12 s on 4 vCPUs (AMD EPYC).", "Together these used 17 vCPU-minutes."]}}